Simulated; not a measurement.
{"formula": "NbNi2Zn", "space_group": "Fm-3m", "property": "plasma frequency and Fermi velocity", "method": {"name": "r²SCAN", "program": "The DFT code and BoltzTraP2 26.3.1", "known_error": "In our tests on 28 metals, its plasma frequencies missed the measured ones by 13% in the median and were mostly too high, most of all in the magnets Fe and FeSn, at 1.7 and 2.6 times the measured."}, "notes": ["BoltzTraP2 interpolated the bands from 328 irreducible k-points. The sums over the Fermi surface are at 300 K, without spin–orbit coupling. The plasma frequency is Drude's, unscreened. All electrons are taken to have one mean free path λ, which isn't calculated. Correlations that make electrons heavier are left out."], "values": {"plasma_frequency_eV": 4.14, "rms_fermi_velocity_1e5_m_per_s": 2.92, "resistivity_times_mean_free_path_1e-16_ohm_m2": 9.08}, "structure": {"cell": {"a": 5.912}, "sites": [["Nb", "4a", 0, 0, 0], ["Ni", "8c", 0.25, 0.25, 0.25], ["Zn", "4b", 0.5, 0.5, 0.5]], "relaxed_in": "r²SCAN", "starting_structure": "a calculated one from the Alexandria database"}, "ground_state": {"method": "r²SCAN", "program": "dft", "energy_above_hull_meV_per_atom": 33, "magnetic_order": "none"}, "notes_on_the_results": {"notes": ["On their own k-mesh, these sums have 0.99 states per eV and atom at the Fermi level."]}, "run_times": {"this_property": ["r²SCAN single point with band energies, 5 runs (4 atoms, 1,024 k-points): from 6 s (bands at 56 k-points) to 14 s (bands at 320 k-points) on 4 vCPUs (AMD EPYC), summing to 51 s.", "BoltzTraP2, band interpolation and Boltzmann transport, 3 runs (4 atoms, 4 bands): from 6 s (56 irreducible k-points) to 9 s (328 irreducible k-points) on 4 vCPUs (AMD EPYC), summing to 21 s.", "Together these used 4.8 vCPU-minutes."]}}